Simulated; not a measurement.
{"formula": "Na2Bi5AuO11", "space_group": "P4/mbm", "property": "lattice thermal conductivity", "of": {"temperature_K": 300}, "method": {"name": "harmonic phonons by finite displacements in r²SCAN", "program": "Our DFT code for the forces and phonopy 4.13 for the interpolation, with our own scripts for the force constants and sums", "known_error": "In our tests of r²SCAN, 11 of 136 crystals with a measured structure had an imaginary mode, and in 7 crystals whose lowest mode was at 20i to 73i cm⁻¹, VASP's lay within 9 cm⁻¹ of it."}, "notes": ["The vibrations are calculated without spin–orbit coupling, which can shift them with such heavy atoms.", "The remaining notes are on the crystal's structure and ground state.", "In our tests on compounds of Rh, Ir, Pd, Pt or Au with oxygen or a halogen, the gap in r²SCAN was typically 30 to 50% narrower than HSE06's, which may itself be too wide.", "With spin–orbit coupling a gap in r²SCAN is usually too narrow, so it needn't be nearer the real one than the gap without."], "caution": "The crystal's structure or ground state is in some doubt; see the notes after the results.", "values": {"conductivity_W_per_m_K": null}, "structure": {"cell": {"a": 12.279, "c": 3.875}, "sites": [["Na", "4g", 0.206, 0.706, 0], ["Bi", "2d", 0, 0.5, 0], ["Bi", "8j", 0.0475, 0.2305, 0.5], ["Au", "2a", 0, 0, 0], ["O", "2c", 0, 0.5, 0.5], ["O", "4h", 0.2907, 0.7907, 0.5], ["O", "8i", 0.0025, 0.6706, 0], ["O", "8i", 0.1093, 0.1222, 0]], "relaxed_in": "r²SCAN", "starting_structure": "a measured one from the Crystallography Open Database"}, "ground_state": {"method": "r²SCAN", "program": "our DFT code", "energy_above_hull_meV_per_atom": 67, "magnetic_order": "none"}, "notes_on_the_results": {"notes": ["No conductivity was calculated, since the Boltzmann equation needs every phonon to be real.", "There are imaginary modes at 6 of the 6 wavevectors that were calculated. The lowest calculated mode is 271i cm⁻¹ at Z. It has 100% of its kinetic energy on O. O moves furthest. So the crystal would distort at 0 K.", "The remaining notes are on the crystal's structure and ground state.", "The ground state's band edges weren't searched for again with spin–orbit coupling, so its gap with that may be too wide."]}, "run_times": {"this_property": ["Our DFT code, r²SCAN single point (38 atoms, 48 k-points): 69 s on 4 vCPUs (Intel Xeon).", "Our DFT code, r²SCAN single point, 85 runs: from 20 s (38 atoms, 48 k-points) to 5.5 min (76 atoms, 24 k-points) on 16 vCPUs, summing to 3.4 h.", "Our DFT code, r²SCAN DFPT permittivity and Born charges with their ground state (38 atoms, 32 k-points, further k-points of its own for the field's response): 64 s on 16 vCPUs (Intel Xeon).", "phonopy, phonon spectrum and thermal properties from given force constants (38 atoms): 6 s on 4 vCPUs (AMD EPYC).", "phonopy, phonon density of states from given force constants (38 atoms): 3 s on 4 vCPUs (AMD EPYC).", "Together these used 55 vCPU-hours."]}}